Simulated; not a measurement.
{"formula": "LiZr2(PO4)3", "space_group": "P2_1/c", "property": "relaxed structure and formation energy", "method": {"name": "r²SCAN", "program": "dft", "known_error": "On oxides and halides in our tests, it missed measured formation enthalpies by 0.07 eV per atom and volumes by 1% on average. Its competing phases and elements may have used any of our builds. Put on one zero, their energies agreed within 0.13 meV per atom in nine of ten, but about one magnetic run in fifty ended in another state."}, "notes": ["A learned potential took the relaxation's first steps, and DFT finished it. No distortion of lower symmetry was looked for, except any that an order of spins or orbitals brings, so the crystal may be unstable against one.", "The hull is built from a list of measured and predicted phases of these elements, in the same method. Most of those were relaxed by a learned potential and then loosely by DFT, which in a few left the potential's cell as it was.", "In our tests the cohesive energies of 22 transition metals missed by 0.4 eV per atom on average, and a compound carries its elements' errors in proportion.", "A label such as Zr1 counts that element's sites, in the structure's order.", "The formation energy is relative to bcc Li, ω-Zr (lower in r²SCAN than its usual form), black P (measured enthalpies usually start from red P or else from white P, which lies higher) and O₂ molecules.", "The gap in r²SCAN is typically 20 to 30% too narrow, by our tests."], "values": {"formation_energy_eV_per_atom": -2.946, "energy_above_hull_meV_per_atom": 0, "cohesive_energy_eV_per_atom": 6.12, "band_gap_eV": 5.07, "gap_is_direct": true, "least_direct_gap_eV": 5.07, "density_g_per_cm3": 3.19, "volume_Å3_per_atom": 13.71, "magnetic_order": "none", "dimensions_of_bonding": 3, "is_polar": false, "nearest_neighbours_Å": {"P–O": 1.52, "Li–O": 1.96, "Zr–O": 2.01}, "neighbours": {"Li": "4 O at 1.96 to 2.02 Å [LiO₄, with angles of 83 to 140°]", "Zr1 and Zr2": "6 O at 2.01 to 2.13 Å [ZrO₆ octahedron, angles 78 to 100°]", "P1, P2 and P3": "4 O at 1.52 to 1.55 Å", "O1, O2, O3 and O7": "1 P at 1.54 to 1.55 Å, 1 Li at 1.96 to 2.02 Å and 1 Zr at 2.10 to 2.13 Å", "O4, O5, O6, O8, O9, O10, O11 and O12": "1 P at 1.52 to 1.54 Å and 1 Zr at 2.01 to 2.09 Å (P–O–Zr 142 to 173°)"}, "shortest_distances_of_other_pairs_Å": {"Li–Zr": 3.03}, "lowest_mixture_of_other_formulas": [{"formula": "Zr2O(PO4)2", "space_group": "Cmce", "share_of_atoms": 0.481, "formation_energy_eV_per_atom": -3.089, "structure_is_from": "the Materials Project"}, {"formula": "ZrP2O7", "space_group": "P2_1/c", "share_of_atoms": 0.37, "formation_energy_eV_per_atom": -2.859, "structure_is_by_analogy": true}, {"formula": "Li3PO4", "space_group": "Pmn2_1", "share_of_atoms": 0.148, "formation_energy_eV_per_atom": -2.588, "structure_is_from": "the Materials Project"}], "energy_above_that_mixture_meV_per_atom": -17}, "measured": ["Measured at an unlisted temperature: a = 8.813 Å, b = 8.945 Å, c = 15.092 Å and β = 124.92° (Catti et al., Journal of Solid State Chemistry 152, 340, 2000; COD 1520927). The relaxed volume is 1.2% larger. In the measured cell, the relaxed fractional coordinates put every atom within 0.08 Å of its measured place.", "Measured on LiZr2(PO4)3 (phase not stated): density 3.14 g/cm³ (single crystal, directly measured density).", "Measured on LiZr2(PO4)3 (phase not stated): density 3.16 g/cm³ (single crystal, X-ray density, X-ray diffraction).", "Measured: volume 13.55 Å³/atom (diffraction)."], "structure": {"cell": {"a": 8.859, "b": 8.975, "c": 15.15, "beta": 124.95}, "sites": [["Li", "4e", 0.0307, 0.2239, 0.322], ["Zr", "4e", 0.144, 0.5455, 0.3896], ["Zr", "4e", 0.3711, 0.5255, 0.122], ["P", "4e", 0.0305, 0.0995, 0.6452], ["P", "4e", 0.2435, 0.6228, 0.6467], ["P", "4e", 0.453, 0.2493, 0.9881], ["O", "4e", -0.0006, 0.2475, 0.1803], ["O", "4e", 0.0571, 0.52, 0.2269], ["O", "4e", 0.0823, 0.5963, 0.6573], ["O", "4e", 0.1395, 0.5577, 0.9647], ["O", "4e", 0.1784, 0.5841, 0.5309], ["O", "4e", 0.202, 0.1062, 0.6451], ["O", "4e", 0.2668, 0.1656, 0.9206], ["O", "4e", 0.294, 0.7125, 0.1691], ["O", "4e", 0.3907, 0.6376, 0.4432], ["O", "4e", 0.4048, 0.5224, 0.7247], ["O", "4e", 0.4443, 0.1445, 0.5632], ["O", "4e", 0.4822, 0.1694, 0.4109]], "relaxed_in": "r²SCAN", "before_relaxation": {"source": "a measured one from the Crystallography Open Database", "space_group": "P2_1/c", "cell": {"a": 8.813, "b": 8.945, "c": 15.092, "beta": 124.92}, "sites": [["Li", "4e", 0.0333, 0.2229, 0.3279], ["Zr", "4e", 0.1443, 0.5438, 0.3901], ["Zr", "4e", 0.3694, 0.5262, 0.1203], ["P", "4e", 0.0322, 0.1019, 0.6452], ["P", "4e", 0.2437, 0.6192, 0.6461], ["P", "4e", 0.455, 0.2486, 0.9901], ["O", "4e", 0.0007, 0.2448, 0.1796], ["O", "4e", 0.0598, 0.5163, 0.2279], ["O", "4e", 0.0846, 0.5941, 0.6575], ["O", "4e", 0.1395, 0.559, 0.9628], ["O", "4e", 0.1839, 0.5809, 0.5334], ["O", "4e", 0.2026, 0.1069, 0.6438], ["O", "4e", 0.2659, 0.1639, 0.9224], ["O", "4e", 0.2941, 0.7143, 0.1682], ["O", "4e", 0.3898, 0.6372, 0.4419], ["O", "4e", 0.4072, 0.5221, 0.7259], ["O", "4e", 0.4454, 0.1417, 0.5647], ["O", "4e", 0.4825, 0.1705, 0.4111]]}}, "notes_on_the_results": {"notes": ["Through its 4 O, Li shares edges with 2 Zr, and corners with 4 P. Through its 6 O, Zr1 shares edges with 2 Li, and corners with 6 P. Through its 6 O, Zr2 shares corners with 6 P. Through its 4 O, P1 shares corners with 2 Li and 4 Zr. Through their 4 O, P2 and P3 each share corners with 1 Li and 4 Zr.", "Another structure of this formula, one from the Materials Project in space group P-1, lies 7 meV per atom above the crystal.", "The relaxed crystal is itself among the listed phases, one from the Materials Project, and the Materials Project or the COD lists a sample in its space group.", "No moments survive from a start with parallel spins.", "The band gap is direct, at Γ."]}, "run_times": {"relaxation_and_ground_state": ["The learned potential PET-MAD, first guess at the structure, which DFT may not use (72 atoms): 19 s on 4 vCPUs (Intel Xeon).", "r²SCAN single point, 2 runs (72 atoms): 19 s (12 k-points, spin-polarised) and 23 s (36 k-points) on 16 vCPUs (AMD EPYC).", "r²SCAN relaxation (72 atoms, 12 k-points, 5 steps): 17 s on 16 vCPUs (AMD EPYC).", "r²SCAN single point with band energies, 2 runs (72 atoms, 12 k-points): 15 s (bands at 5 k-points) and 54 s (bands at 49 k-points) on 16 vCPUs (AMD EPYC).", "Together these used 35 vCPU-minutes."]}}